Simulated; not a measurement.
{"formula": "Fe3O4", "space_group": "Fd-3m", "property": "surface energy and work function", "of": {"face": "(3 1 1)", "terminations": ["4 O, with Fe at 0.32 Å beneath it as cut", "Fe, with 4 O at 0.62 Å beneath it as cut"]}, "method": {"name": "r²SCAN on a slab", "program": "dft", "known_error": "In our r²SCAN tests on four faces of Fe and Ni, work functions were 0.25 to 1.0 eV too low, and Fe's mean surface energy matched measurement; other magnets' are untested."}, "notes": ["The slab was started in the crystal's magnetic order, and no other was tried at the face.", "The surface stress is rough: in our test on one face of a metal, it went from 0.8 to 1.9 N/m with the mesh and the thickness.", "The moments are sizes, for each element's outermost atoms, however deep those lie. Each is within a sphere whose radius is about 0.4 of its atom's shortest bond, so a change in that bond at the face changes the value by that alone.", "The cut breaks 19.0 Fe–O (1.88 to 2.05 Å) bonds per nm², for the two new faces together.", "The slab's two sides differ, so its energy and stress are their means, and any pair of numbers is in the order of the terminations.", "The slab's atoms weren't shaken in DFT, so any distortion that orders the orbitals at the face may have been missed. In our tests with a U on six faces whose ions have a choice of orbitals, shaking lowered two surface energies, by 12 and 23%.", "The slab is bare and stoichiometric. A learned potential (PET-OMat) chose its cut and starting positions, from which r²SCAN relaxed it, with its middle held. A reconstruction may have been missed, and no other thickness was tried.", "The remaining notes are on the crystal's structure and ground state.", "Without a U, r²SCAN can turn an insulating oxide or halide with moments into a metal.", "r²SCAN can give a metal moments that are too large, or that the real one lacks, and can choose the wrong order."], "caution": "Some of these results are doubtful; see the notes after them.", "values": {"mean_surface_energy_J_per_m2": 1.18, "work_function_eV": [5.28, 4.51], "mean_tensile_surface_stress_averaged_over_directions_N_per_m": -0.3, "outer_atoms_move_out_from_slab_middle_A": [{"O": {"least": -0.14, "greatest": -0.04}}, {"Fe": -0.5}], "moment_within_spheres_of_topmost_atoms_μB": [{"Fe": 3.1}, {"Fe": 3.12}], "their_moment_within_spheres_in_the_crystal_μB": [{"Fe": 3.54}, {"Fe": 3.62}]}, "measured": ["The measured work function is 5.2 ± 0.15 eV, on the (100) face, with a distorted surface layer of octahedral iron and oxygen, from the cutoff of photoelectron spectra, on a film (Fonin et al., Physical Review B, 2005).", "A measured value depends on the face, and on how clean and flat the surface was.", "Measured on Fe3O4 (magnetite, Fd-3m): work function 5.2 eV (approximate value)."], "structure": {"origin_choice": 2, "cell": {"a": 8.354}, "sites": [["Fe", "8a", 0.125, 0.125, 0.125], ["Fe", "16d", 0.5, 0.5, 0.5], ["O", "32e", 0.2547, 0.2547, 0.2547]], "relaxed_in": "r²SCAN", "starting_structure": "a measured one from the Crystallography Open Database", "slab": {"atoms": 70, "thickness_A": 12.6, "surface_cell": {"a": 5.91, "b": 10.23, "gamma": 106.8}}}, "ground_state": {"method": "r²SCAN", "program": "dft", "energy_above_hull_meV_per_atom": 0, "magnetic_order": "ferrimagnetic"}, "notes_on_the_results": {"notes": ["Relaxed in a learned potential, the crystal itself gains a little by distorting, which may have lowered this surface energy by up to 0.08 J/m².", "In r²SCAN+U (U = 2.5 eV on Fe) the crystal has a gap of 0.46 eV. Here it's relaxed and cut without the U, which our slabs keep only for closed shells, or for magnets with a clear gap. The slab's d or f electrons may still have settled in other orbitals than the crystal's, which isn't checked directly.", "Another cut of this face gives 1.21 J/m², as the mean of its two sides."]}, "run_times": {"this_property": ["The learned potential PET-OMat, first guess at the structure, which DFT may not use (14 atoms): 9 s on 4 vCPUs (Intel Xeon).", "The learned potential PET-OMat, screening and relaxations of candidate slabs, 4 runs: from 74 s (at most 96 atoms, 1 face) to 5.2 min (at most 96 atoms, 6 faces) on 16 vCPUs (AMD EPYC), summing to 12 min.", "r²SCAN relaxation in a fixed cell, 6 runs (spin-polarised, cell with vacuum): from 2.1 min (42 atoms, 49 k-points, 8 steps) to 15 min (70 atoms, 28 k-points, 8 steps) on 16 vCPUs (AMD EPYC), summing to 40 min.", "r²SCAN single point, 10 runs (spin-polarised): from 54 s (14 atoms, 1,600 k-points) to 12 min (70 atoms, 60 k-points, cell with vacuum) on 16 vCPUs (AMD EPYC), summing to 38 min.", "Together these used 24 vCPU-hours.", "These runs were for 6 cuts of its faces together."]}}